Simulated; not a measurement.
{"material": "amorphous Y₅₀Ta₃₄Al₁₆ oxide", "family": "amorphous high-κ oxides", "design": {"base": "Y", "second": "Ta", "second_percent": 34, "third": "Al", "third_percent": 16, "fourth": null, "fourth_percent": 0, "nitrogen": 0}, "nominal_atomic_percent": {"Al": 5.63, "O": 64.79, "Ta": 11.97, "Y": 17.61}, "method": "One cell of this glass, which learned potentials quenched from the melt and DFT then relaxed. One cell's values scatter about the glass's. Springs kept the hot anions from pairing. So fast a quench leaves more disorder than a real glass has, and the composition may really crystallise or unmix. VASP then calculated the cells in r²SCAN+rVV10 at one k-point, without spin. A cell counts as relaxed if no force is over 0.15 eV/Å. A learned potential proposes how the ions follow a strain or a field, and directions in which it slides are pinned. That can leave one cell's modulus a fifth too high. The moduli are Voigt's averages, an upper bound. Neighbours are counted within 1.32 times the cation's usual distance to its three nearest anions, and their means are over the cations. The mean bond length averages each kind of bond's median. The formation energy is from the elements' crystals and molecules, whose runs had their own cutoff and k-meshes, with no correction. The electrons' responses are plain r²SCAN's. The spectrum is of independent electrons on a finer mesh, with the empty bands raised by HSE06's shift. Tauc's line is fitted where α is 30,000 to 200,000 per cm, and no gap is given where it ends well below the cells' lowest transitions. The index is at 633 nm, from ε∞ in a finite field, with that spectrum's dispersion.", "check_against_measurements": {"summary": "Against measurements on dense films and bulk glasses of oxides and oxynitrides, this method's mean error, and its root-mean-square error in a change, were: density 1% low and 5% (45 cases); Young's modulus 18% low and 21% (29 cases); index 1% high and 3% (34 cases); dielectric constant κ 3% low and 37% (76 cases); Tauc gap 13% low and 23% (31 cases, and 1 with no value). Over amorphous materials of all sorts, they were 1% high and 2% for 50 bond lengths, and 1% high and 13% for 53 coordination numbers. No formation energy or thermal conductivity was compared.", "properties": {"density": {"bar": "met", "least_change_taken_as_resolved": "12%"}, "Young's modulus": {"bar": "missed, with an error in a change of 21% (23% among films), against a bar of 11% and 64% for predicting no change", "least_change_taken_as_resolved": "26%"}, "refractive index": {"bar": "missed, with an error in a change of 4.1% among films, against a bar of 3.5% and 19% for predicting no change", "least_change_taken_as_resolved": "7%"}, "dielectric constant κ": {"bar": "missed, with an error in a change of 37% (45% among films), against a bar of 15% and 90% for predicting no change", "least_change_taken_as_resolved": "57%"}, "Tauc gap": {"bar": "missed, with an error in a change of 23%, against a bar of 9% and 39% for predicting no change", "least_change_taken_as_resolved": "26%"}, "mean bond length": {"bar": "missed, with an error in a change of 2.7% among films, against a bar of 2% and 22% for predicting no change", "least_change_taken_as_resolved": "4%"}, "mean coordination number": {"bar": "missed, with an error in a change of 13% (15% among films), against a bar of 10% and 69% for predicting no change", "least_change_taken_as_resolved": "17%"}}}, "atoms_in_the_cell": {"Al": 6, "O": 66, "Ta": 12, "Y": 18}, "density_g_per_cm3": 6.068, "youngs_modulus_gpa": 105.262, "mean_coordination": 6.028, "mean_bond_length_angstrom": 2.149, "formation_energy_ev_per_atom": -3.488, "bulk_modulus_gpa": 93.416, "shear_modulus_gpa": 40.109, "failures": [], "structure_from_the_learned_potential": {"cubic_cell_side_angstrom": 11.197, "positions_angstrom": {"Al": [[1.14, 8.537, 9.827], [9.592, 2.76, 7.646], [0.963, 0.401, 3.218], [3.727, 4.278, 0.977], [4.707, 8.342, 4.606], [7.791, 0.43, 5.888]], "O": [[8.4, 5.734, 2.378], [11.023, 4.255, 4.215], [3.808, 3.86, 8.484], [8.251, 7.447, 8.499], [3.771, 6.752, 8.557], [4.119, 5.284, 10.734], [1.572, 6.797, 10.158], [0.158, 6.092, 1.427], [1.733, 4.05, 10.427], [0.625, 0.358, 7.668], [2.602, 5.498, 1.91], [9.883, 9.194, 5.993], [7.042, 6.198, 10.745], [8.575, 4.147, 7.925], [4.594, 2.727, 0.2], [10.026, 3.828, 1.134], [0.951, 0.878, 4.947], [3.604, 7.803, 0.422], [8.754, 0.018, 4.337], [0.833, 8.734, 0.415], [9.619, 5.311, 10.172], [5.393, 9.408, 9.293], [3.755, 10.627, 7.043], [3.529, 1.246, 5.115], [6.381, 5.246, 8.291], [7.764, 10.358, 7.029], [2.587, 4.309, 5.125], [11.011, 3.164, 6.632], [2.632, 2.954, 1.69], [4.817, 1.547, 2.583], [6.96, 0.693, 0.75], [7.837, 6.098, 6.058], [5.47, 8.42, 6.136], [6.216, 8.984, 0.565], [8.014, 8.097, 4.301], [6.329, 10.566, 2.978], [8.267, 10.413, 9.934], [9.047, 1.43, 6.622], [10.484, 7.608, 3.687], [5.061, 4.558, 2.154], [9.532, 0.34, 1.035], [2.282, 8.172, 2.578], [10.191, 2.116, 9.182], [2.279, 1.201, 10.519], [9.082, 7.573, 0.592], [1.706, 9.503, 6.122], [0.116, 10.05, 3.503], [7.374, 3.314, 10.902], [8.344, 3.732, 5.148], [8.151, 2.038, 2.758], [0.332, 6.361, 5.763], [10.792, 9.198, 9.347], [5.443, 4.577, 5.339], [3.303, 7.328, 5.086], [4.084, 9.908, 4.056], [1.509, 4.744, 7.779], [6.153, 2.847, 7.244], [2.768, 1.648, 7.632], [5.782, 0.875, 9.455], [8.754, 9.53, 2.28], [0.082, 1.835, 2.739], [2.48, 9.309, 9.087], [4.387, 10.998, 0.269], [2.423, 0.16, 2.199], [5.259, 7.553, 3.133], [6.301, 1.031, 5.203]], "Ta": [[2.74, 5.261, 9.319], [7.058, 4.365, 6.403], [3.302, 1.314, 0.909], [4.935, 0.46, 4.093], [8.01, 5.786, 9.19], [8.007, 0.202, 2.301], [2.024, 0.192, 6.397], [6.463, 10.575, 10.424], [9.609, 5.76, 0.826], [1.9, 7.181, 1.035], [9.619, 9.255, 4.13], [0.921, 4.635, 5.948]], "Y": [[1.274, 8.146, 4.531], [5.203, 7.316, 10.195], [7.542, 8.255, 6.556], [6.394, 2.966, 1.642], [9.206, 2.231, 11.144], [0.743, 3.88, 2.162], [9.913, 9.513, 0.187], [10.0, 2.204, 4.542], [9.293, 5.862, 4.445], [4.114, 5.556, 3.811], [1.225, 2.469, 8.931], [3.482, 8.477, 7.233], [4.234, 9.37, 1.8], [5.73, 3.201, 9.435], [7.334, 7.774, 2.13], [9.851, 10.502, 7.913], [4.102, 3.006, 6.428], [3.69, 11.122, 9.148]]}}, "structure_relaxed_by_dft": {"cubic_cell_side_angstrom": 11.094, "positions_angstrom": {"Al": [[1.082, 8.459, 9.614], [9.495, 2.711, 7.609], [0.845, 0.469, 3.203], [3.573, 4.166, 0.763], [4.673, 8.191, 4.511], [7.572, 0.501, 5.905]], "O": [[8.411, 5.627, 2.354], [10.962, 4.273, 4.177], [3.894, 3.885, 8.21], [7.651, 7.683, 8.746], [3.905, 6.757, 8.436], [4.394, 5.149, 10.488], [1.6, 6.734, 9.884], [0.08, 6.045, 1.198], [2.1, 4.067, 10.473], [0.612, 0.407, 7.66], [2.521, 5.397, 1.803], [9.683, 9.156, 6.086], [7.463, 5.75, 10.621], [8.446, 3.994, 8.049], [4.492, 2.611, 0.159], [9.947, 3.778, 0.729], [0.769, 0.948, 4.936], [3.644, 7.571, 0.265], [8.535, 11.045, 4.407], [0.863, 8.659, 0.307], [9.867, 5.729, 9.741], [5.327, 9.353, 9.174], [3.744, 10.62, 6.91], [3.319, 1.197, 4.964], [6.344, 5.298, 8.264], [7.565, 10.394, 7.12], [2.632, 4.206, 5.128], [10.872, 3.208, 6.619], [2.536, 2.866, 1.712], [4.692, 1.398, 2.546], [6.847, 0.582, 0.857], [8.2, 6.109, 6.619], [5.455, 8.399, 6.01], [6.232, 8.801, 0.511], [7.98, 7.845, 4.398], [6.198, 10.326, 3.073], [8.261, 10.553, 9.934], [8.901, 1.483, 6.521], [10.447, 7.554, 3.717], [4.908, 4.445, 2.053], [9.455, 0.262, 1.231], [2.281, 8.014, 2.415], [10.083, 1.954, 9.089], [2.168, 1.157, 10.421], [8.967, 7.548, 0.643], [1.673, 9.455, 6.028], [0.064, 9.989, 3.519], [7.277, 3.083, 10.925], [8.256, 3.901, 5.17], [8.014, 1.992, 2.859], [0.455, 6.344, 5.751], [10.597, 9.095, 9.223], [5.449, 4.672, 5.324], [3.294, 7.196, 5.04], [3.879, 9.679, 3.961], [1.511, 4.674, 7.798], [6.223, 2.846, 7.18], [2.72, 1.704, 7.546], [5.738, 0.915, 9.382], [8.636, 9.381, 2.399], [11.056, 1.888, 2.682], [2.405, 9.279, 8.898], [4.326, 10.833, 0.237], [2.272, 0.129, 2.195], [5.214, 7.389, 3.059], [6.051, 1.053, 5.209]], "Ta": [[2.91, 5.266, 9.115], [6.953, 4.442, 6.471], [3.203, 1.246, 0.93], [4.758, 0.312, 4.055], [8.217, 5.885, 8.824], [7.886, 0.136, 2.409], [1.931, 0.238, 6.322], [6.384, 10.502, 10.317], [9.35, 5.669, 0.576], [1.861, 7.029, 0.849], [9.524, 9.162, 4.208], [0.967, 4.598, 5.918]], "Y": [[1.365, 8.122, 4.379], [5.494, 7.18, 9.984], [7.462, 8.304, 6.632], [6.259, 2.862, 1.69], [9.039, 1.967, 11.028], [0.652, 3.897, 2.02], [9.849, 9.406, 0.239], [9.83, 2.283, 4.5], [9.279, 5.867, 4.509], [4.001, 5.446, 3.684], [1.213, 2.495, 8.897], [3.488, 8.465, 7.133], [4.197, 9.117, 1.665], [5.742, 3.315, 9.418], [7.304, 7.625, 2.201], [9.682, 10.57, 7.958], [4.174, 2.834, 6.281], [3.639, 11.066, 9.043]]}}, "run_times": ["melt and quench on the learned potential PET-MAD-S 1.6 (with VASP's single points, to correct its pressure), 6 runs (97 to 102 atoms): 6,660 to 12,443 s each on 4 vCPUs (AMD EPYC).", "r²SCAN+rVV10 relaxation in VASP, 6 runs (97 to 102 atoms): 446 to 1,040 s each on 16 vCPUs (AMD EPYC, Intel Xeon).", "r²SCAN response to a field in VASP, 4 runs (97 to 102 atoms): 1,659 to 3,430 s each on 16 vCPUs (AMD EPYC).", "r²SCAN+rVV10 force constants in VASP, 4 runs (97 to 102 atoms): 491 to 987 s each on 16 vCPUs (AMD EPYC).", "r²SCAN+rVV10 elastic constants in VASP, 6 runs (97 to 102 atoms): 1,008 to 1,594 s each on 16 vCPUs (AMD EPYC, Intel Xeon).", "HSE06 levels in VASP, 4 runs (97 to 102 atoms): 348 to 423 s each on 16 vCPUs (AMD EPYC).", "r²SCAN optical spectrum in VASP, 4 runs (97 to 102 atoms): 720 to 1,250 s each on 16 vCPUs (AMD EPYC)."]}